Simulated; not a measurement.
{"formula": "BiMn2O2(AsO4)", "space_group": "Pnma", "property": "band gap", "method": {"name": "HSE06, without phonons or spin–orbit coupling, but for the values that name the coupling", "program": "dft", "known_error": "In our tests on 44 magnetic insulators of 3d metals, HSE06 missed the measured gap, mostly an edge of absorption, by 0.7 eV on average, and was usually too wide."}, "notes": ["Excitations within a partly filled d shell can absorb light far below this gap.", "That is with the moments along c, and is only an estimate, since a magnet's band edges may be other states in the two methods.", "Coordinates of k are in the reciprocal axes of the conventional cell.", "The remaining notes are on the crystal's structure and ground state.", "r²SCAN+U can choose the wrong magnetic order, or give one to a crystal that really has none."], "caution": "The crystal's structure or ground state is in some doubt; see the notes after the results.", "structure": {"cell": {"a": 12.355, "b": 5.5, "c": 8.226}, "sites": [["Bi", "4c", 0.0911, 0.25, 0.0165], ["Mn", "4c", 0.3984, 0.25, 0.1929], ["Mn", "4c", 0.4084, 0.25, 0.7926], ["As", "4c", 0.1975, 0.25, 0.4659], ["O", "4c", 0.2373, 0.25, 0.2694], ["O", "4c", 0.306, 0.25, 0.5881], ["O", "8d", 0.0074, 0.5041, 0.8349], ["O", "8d", 0.1212, 0.503, 0.4923]], "relaxed_in": "r²SCAN+U (U = 1.7 eV on Mn)", "starting_structure": "a calculated one from the Materials Cloud three-dimensional crystals database, as copied in the data set Massive Atomic Diversity"}, "values": {"band_gap_eV": 3.12, "gap_type": "indirect", "valence_top_at": "Γ", "conduction_bottom_at": "zone-boundary point k = (0.5, 0, 0.5)", "least_direct_gap_eV": 3.23, "least_direct_gap_at": "zone-boundary point k = (0.5, 0, 0.5)", "band_gap_with_spin_orbit_eV": 2.85, "sizes_of_the_largest_moments_within_atomic_spheres_μB": {"Mn": 4.19}}, "ground_state": {"method": "r²SCAN+U", "program": "dft", "energy_above_hull_meV_per_atom": 4, "band_gap_eV": 2.23, "band_gap_with_spin_orbit_eV": 1.97, "magnetic_order": "antiferromagnetic"}, "notes_on_the_results": {"notes": ["The gap with spin–orbit coupling is HSE06's, less the 0.27 eV that the coupling takes from the gap in r²SCAN+U on this structure.", "The remaining notes are on the crystal's structure and ground state.", "The ground state's band edges weren't searched for again with spin–orbit coupling, so its gap with that may be too wide."]}, "run_times": {"this_property": ["HSE06 single point with band energies (40 atoms, 18 k-points, bands at 3 k-points, spin-polarised): 93 s on 32 vCPUs (AMD EPYC)."]}}